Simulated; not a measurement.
{"formula": "Ba2NF", "space_group": "I4_1/amd", "property": "Bader charges", "method": {"name": "r²SCAN, with Bader's analysis of the density", "program": "our DFT code", "known_error": "In our tests on over 100 crystals, our DFT code's and VASP's mean charges of an element differed by 0.01 e in the median, and by about 0.3 e at most, in perchlorates, where our DFT code's match a calculation with all the electrons."}, "notes": ["A Bader charge is not an oxidation state: in a salt it's usually smaller, and in an alloy it also counts how the atoms share the space.", "Our own script averages the atoms' charges, and gives any maximum of the density on a bond between two like atoms of a non-metal or metalloid to those atoms."], "structure": {"origin_choice": 2, "cell": {"a": 5.678, "c": 11.489}, "sites": [["Ba", "8e", 0, 0.25, 0.1055], ["N", "4a", 0, 0.75, 0.125], ["F", "4b", 0, 0.25, 0.375]], "relaxed_in": "r²SCAN", "starting_structure": "a calculated one from the Alexandria database"}, "values": {"mean_charges_e": {"Ba": 1.38, "N": -1.87, "F": -0.89}, "mean_basin_volumes_Å3": {"Ba": 27.2, "N": 21.4, "F": 16.8}}, "ground_state": {"method": "r²SCAN", "program": "our DFT code", "energy_above_hull_meV_per_atom": 42, "magnetic_order": "none"}, "notes_on_the_results": {"notes": ["The remaining notes are on the crystal's structure and ground state.", "The crystal lies 42 meV per atom above another structure of this formula, one from the Materials Project in space group R-3m.", "At its size, the gap in r²SCAN is typically 20 to 40% too narrow, by our tests, and can be under half the real one."]}, "run_times": {"this_property": ["Our DFT code, r²SCAN single point with Bader charges (8 atoms, 200 k-points): 10 s on 4 vCPUs (Intel Xeon)."]}}